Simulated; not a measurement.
{"molecule": "BeCl2", "what": "The cross section and rate for the ionisation of beryllium dichloride by electrons, with its polarisability, in the gas", "formula": "BeCl2", "about": "Each species is calculated as one molecule in vacuum, in its lowest form found. Molecules are chosen to fill series, and some have never been made.", "series": ["The ions of MCl2, in the gas", "The ions of BeX2, in the gas"], "method": {"structure": "The lowest form found of the neutral, a singlet, from starts that the learned potential OrbMol-v2 proposed. It was relaxed in ωB97X-D3(BJ), in PySCF.", "cross_section": "The binary-encounter-Bethe (BEB) model of Kim and Rudd (Phys. Rev. A 50, 3954), a formula with no fitted constant, on the binding and kinetic energies of Hartree–Fock orbitals from PySCF 2.15.1. Those are in def2-TZVP. The level with the largest share (95%) of the orbital that ωB97X-D3(BJ)'s ion lacks is moved to ωB97M-V's vertical ionisation energy, as is any that lies above that, and the others keep Hartree–Fock's energies, which are often too deep. The rates depend strongly on those levels, so they're rougher than the peak. It's the total over all the ions that a collision gives, but leaves out excitation followed by autoionisation. Orbitals of like energies are listed together. Atoms beyond Ne have that basis uncontracted, and SBKJC core potentials, after Huo and Kim (Chem. Phys. Lett. 319, 576). Ionisation from those cores is left out.", "on_G₀W₀'s_levels": "The same sum, on ωB97X-D3(BJ)'s orbitals in that basis, with their binding energies from PySCF's G₀W₀ (density-fitted, by analytic continuation), and with no level moved. Each estimates a band of the photoelectron spectrum, without spin–orbit coupling, though beyond about 20 eV a real band often breaks up into satellites. Levels that DFT puts deeper than 40 eV only keep DFT's energies, and are marked so. A level's make-up is Löwdin's, in the free atoms' orbitals.", "dipole_and_polarisability": "ωB97M-V without its VV10 term, in PySCF, with all electrons in x2c-TZVPPall and diffuse functions. The polarisability is the electronic part alone, from the dipole in small static fields."}, "checks_against_measurements": ["On 13 measured peak cross sections of main-group molecules (etchants, CO2 and halides of Si, Ga, Ge and Sn), BEB on Hartree–Fock's levels is off by a mean of 1.54 Å² (20.6%), and it misses the limits that were set beforehand (20% in values, 50% in their differences, and 85% of those with the right sign). Its mean signed error is -9.8%, and its largest is 3.71 Å². Its differences between related molecules are 38% off, and 10 of the 11 that are clearly not zero have the right sign. On those 13, BEB on G₀W₀'s levels is off by 22.7%, and misses the limits too. On 7 more (alcohols, oxides of nitrogen and C2H2), which are too few to judge, the two are off by 12.5% and 20.6%, or 16.1% and 19.5% with a rough value for SiMe4.", "The rates, and the cross sections away from the peak, aren't checked.", "On 240 measured photoelectron bands up to 20 eV, of 50 small closed-shell molecules with no metal (matched in order), G₀W₀ is off by a mean of 0.24 eV (1.6%) and at most 1.0 eV, which passes the limit of 3% that was set beforehand. On 58 measured first bands of closed shells, many with heavy atoms, G₀W₀ is off by a mean of 0.15 eV (1.3%) and at most 0.5 eV, which passes the limit of 3% that was set beforehand. Radicals' aren't checked.", "On 16 measured polarisabilities (of hydrides, halides, three metallocenes and OsO4), ωB97M-V is off by a mean of 0.31 Å³ (3.6%), which passes the limit of 6% that was set beforehand, as do its trends. It had no case like this one, so this counts as unchecked."], "vertical_ionisation_energy_eV": {"ωB97M-V": 12.19, "PBE0-D3(BJ)": 11.84, "r²SCAN-D4": 11.66, "B2GP-PLYP-D3(BJ)": 12.13, "CCSD(T)": 12.37}, "Hartree–Fock_orbitals_[binding_eV,kinetic_eV,electrons]": [[12.8, 22.9, 4, "moved to the ionisation energy"], [13.5, 21.2, 4], [14.9, 24.0, 2], [15.4, 24.7, 2], [29.8, 15.0, 4], [129.6, 184.1, 2]], "BEB_cross_section_Å²": {"15 eV": 0.802, "20 eV": 2.9, "30 eV": 5.49, "50 eV": 7.5, "70 eV": 7.81, "100 eV": 7.46, "200 eV": 5.73, "500 eV": 3.27, "1000 eV": 1.96}, "its_peak": {"eV": 68, "Å²": 7.81}, "BEB_rate_coefficient_for_Maxwellian_electrons_m³_per_s": {"kT = 2 eV": {"value": 1.1e-16, "with_the_methods'_highest_and_lowest_ionisation_energies": [9.8e-17, 1.3e-16]}, "kT = 3 eV": {"value": 1.2e-15, "with_the_methods'_highest_and_lowest_ionisation_energies": [1.1e-15, 1.4e-15]}, "kT = 5 eV": {"value": 9.4e-15, "with_the_methods'_highest_and_lowest_ionisation_energies": [9.1e-15, 1e-14]}, "kT = 10 eV": {"value": 5.4e-14, "with_the_methods'_highest_and_lowest_ionisation_energies": [5.3e-14, 5.7e-14]}}, "on_G₀W₀'s_levels": {"G₀W₀_levels_[binding_eV,kinetic_eV,electrons,make-up]": [[12.4, 23.2, 4, "100% Cl 3p"], [13.0, 21.2, 4, "97% Cl 3p"], [14.3, 24.2, 2, "94% Cl 3p"], [14.8, 25.0, 2, "83% Cl 3p"], [25.5, 15.2, 4, "92% Cl 3s"], [114.7, 183.7, 2, "99% Be 1s", "DFT's"]], "BEB_cross_section_Å²": {"15 eV": 0.885, "20 eV": 3.07, "30 eV": 5.84, "50 eV": 7.94, "70 eV": 8.24, "100 eV": 7.84, "200 eV": 6.0, "500 eV": 3.41, "1000 eV": 2.04}, "its_peak": {"eV": 68, "Å²": 8.24}, "BEB_rate_coefficient_for_Maxwellian_electrons_m³_per_s": {"kT = 2 eV": 1.1e-16, "kT = 3 eV": 1.3e-15, "kT = 5 eV": 1e-14, "kT = 10 eV": 5.7e-14}, "agreement": "Its first level, at 12.40 eV, is 1% above ωB97M-V's vertical ionisation energy without its spin–orbit shift. Its peak is 5% above that on Hartree–Fock's levels, and its rate at kT = 3 eV is 6% above theirs."}, "in_ωB97M-V": {"dipole_moment_D": 0.0, "mean_polarisability_Å³": 6.24}, "atoms_in_ωB97X-D3(BJ)_Å": "Be 0.000 0.000 0.000; Cl -1.552 0.351 0.847; Cl 1.552 -0.351 -0.848", "run_times": ["ωB97X-D3(BJ) relaxations of a neutral species, with its vibrations, and its single points in four functionals and with spin–orbit coupling, and its ions at that structure, its Hartree–Fock orbitals and its dipole in small fields, in PySCF (3 atoms): 75 s on 4 vCPUs (AMD EPYC).", "ωB97X-D3(BJ) single points of a neutral and its cation, with the neutral's Hartree–Fock orbitals and G0W0 levels, in PySCF (3 atoms): 15 s on 4 vCPUs (AMD EPYC)."]}